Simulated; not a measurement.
{"formula": "SiC", "crystal": "4H-SiC", "space_group": "P6_3mc", "property": "how much a point defect lowers the lattice thermal conductivity", "of": {"defect": "H between the atoms", "charge": 1, "unpaired_electrons": 0, "masses_amu": {"H": 1.0}, "1e20_per_cm3_as_percent_of_the_atoms": 0.1}, "series": ["Defects between the atoms in 4H-SiC, at a charge of +1, as scatterers of heat", "H between the atoms in 4H-SiC, at each charge, as a scatterer of heat", "H between the atoms in different crystals, at a charge of +1, as a scatterer of heat"], "method": {"programs": "VASP 6.6.1 for the forces, phono3py 4.13 for three-phonon scattering and the Boltzmann equation, FourPhonon 1.3 for four-phonon scattering, and our own scripts for the sum over the three lowest branches, isotope scattering (by Tamura's formula), relaxations, force constants and T-matrix", "steps": ["The defect's spin and starting structure were taken from a separate search of ours in VASP, among several structures. By that search's energies in r²SCAN, set against HSE06's band edges, this is its stable charge for Fermi levels from 0 to 1.82 eV above the valence-band top, in a gap of 3.14 eV.", "It was relaxed in r²SCAN in supercells of 72 and 256 sites, and from r²SCAN's structure in HSE06 and in PBEsol in 72, each at that method's own lattice constants, in a uniform background charge. Since one k-point can distort a defect in the small supercell, r²SCAN relaxed it there with 3 symmetric ones, and the force that one alone then leaves was taken out of the other two methods' relaxations. Its distances and stretching constants are given for the large supercell in r²SCAN, and for the small one in the other two.", "In each of those, force constants were calculated for the guest and its first neighbours, and for any far-moved or spin-bearing atoms and their neighbours, by moves of ±0.02 Å, with symmetry used for equivalent atoms. In r²SCAN's small supercell that was done for the nearest 17 atoms, out to about the second neighbours, and every method takes the outer ones' part from there. HSE06 and PBEsol take the change from the small supercell to the large one from r²SCAN. Further out, to about 8 Å, the change in the force constants comes from the defect's strain and the pure crystal's third-order constants.", "Each phonon's rate of scattering is the T-matrix's, which holds to all orders for one defect in an endless crystal (after Mingo and others, 2010). It's averaged over the defect's orientations, multiplied by the concentration, and added to the phonon's other rates. A rate that is given for a frequency is a weighted mean over the phonons within about 12% of it, each scaled to it as the fourth power (or within about 20% and as the square, for the pure crystal's). So near a sharp resonance it can be far from the rate at that very frequency. Mass and bonds interfere, so their separate parts don't add up to the whole. A resonance here is a frequency at which one scattering channel's phase shift rises through an odd multiple of π/2, where that channel scatters as strongly as it can. It may be sharp or very broad, and is counted only if the shift goes on by at least 0.1π before it falls back. The shifts are found with the crystal's spectrum smoothed over about 0.2% of its highest frequency, so a resonance that needs a sharper feature of that spectrum, such as a flat band's edge, isn't counted. In 200 tests on coarser grids of frequencies and wavevectors, 96% gave the same result within 3%. In the others the lowest resonance moved by up to 60%, or was found on only one grid.", "The pure crystal was relaxed in each method, at 0 K and with no thermal expansion. HSE06's was relaxed in r²SCAN with the hybrid's change in the forces and stress added, as found in a supercell of 72 atoms.", "Its harmonic force constants come from moving each atom by ±0.02 Å, in r²SCAN in a supercell of 256 atoms. HSE06's and PBEsol's are those, plus the method's own difference from r²SCAN in 72 atoms. Each supercell has one k-point, away from Γ, and a cutoff of 420 eV. The dipoles' long-range part has VASP's Born charges in PBEsol, and the electronic permittivity in r²SCAN from our DFT code. It's multiplied by 1.02 in HSE06 and 0.92 in PBEsol, as fitted to their distant force constants.", "Its third- and fourth-order constants were fitted to the forces in small, randomly shaken supercells, in r²SCAN and in PBEsol. HSE06 has no fit of its own. It takes r²SCAN's, with the third order multiplied by 1.03, the ratio of the two methods' cubic forces in one shaken supercell.", "The conductivity is the lattice's alone, with three-phonon, four-phonon and natural isotope scattering, and is a mean over directions unless one is named. Relaxation times were summed over a mesh of 3,703 wavevectors, except in the three lowest branches, which our own script summed over 6,000 distinct ones that crowd towards Γ. There the three- and four-phonon rates are interpolated, with the three-phonon ones near Γ calculated on meshes two and four times as fine. For longer waves than were calculated, both are taken to fall as the square of the frequency. What the full solution of the Boltzmann equation adds to the relaxation times' result was taken from a mesh of 1,125 wavevectors, and the tunnelling between branches was added."], "known_error": "This method missed our pass mark against measurements at 300 K. For 11 impurities that give few free carriers, r²SCAN's added thermal resistivity is typically off by a factor of 1.6, either way, where the mark was 1.5. The worst three are off by 2.5 to 3, and the conductivity itself typically by 22%. Of 21 pairs of their samples that differ clearly, 15 are in the right order. A twelfth impurity gave no result. No interstitial is in that check. It's much worse for dopants that give free carriers. For five in Si, 3C-SiC and GaN, the measured added resistivity is typically four times r²SCAN's, and can be far more, probably because the carriers' own scattering is left out. So these values aren't those of a crystal with that many free carriers. The change in the force constants is cut off beyond the nearest atoms, in every method alike. Against r²SCAN's own forces for a frozen sound wave, on ten dopants, that put the bonds' part of the scattering off by about 10% in the middle of the acoustic band, and by a typical factor of 1.5 (2.7 at worst) at the lowest frequencies tested, either way. Against published calculations of 12 defects, r²SCAN's added resistivity is within 40% for nine. For three shallow dopants it's about two to four times smaller than theirs, which we haven't explained."}, "results": {"r²SCAN": {"mean_conductivity_at_300_K_without_free_carriers_W_per_m_K": {"pure": 412, "1e17 per cm³": 410, "1e18 per cm³": 397, "1e19 per cm³": 343, "1e20 per cm³": 225, "1e21 per cm³": 96.0}, "defects_per_cm3_that_lower_it_by": {"a tenth": 4.1e+18, "half": 1.4e+20}, "with_1e20_defects_per_cm3": {"fall_at_300_K_percent": 45, "added_thermal_resistivity_at_300_K_m_K_per_kW": 2.0, "conductivity_at_300_K_with_part_of_the_scattering_W_per_m_K": {"the change of the bonds alone, as if the guest had no mass": 220}, "other_conductivities_W_per_m_K": {"across c, at 300 K": {"pure": 438, "with_defects": 238}, "along c, at 300 K": {"pure": 360, "with_defects": 199}, "at 200 K": {"pure": 898, "with_defects": 386}, "at 400 K": {"pure": 260, "with_defects": 161}, "at 600 K": {"pure": 150, "with_defects": 106}, "with boundaries that limit free paths to 20 nm, at 300 K": {"pure": 32.1, "with_defects": 28.0}, "with boundaries that limit free paths to 100 nm, at 300 K": {"pure": 93.8, "with_defects": 67.6}, "with boundaries that limit free paths to 1000 nm, at 300 K": {"pure": 233, "with_defects": 126}}, "below_which_half_of_the_heat_is_carried_by_relaxation_times_at_300_K": {"frequency_THz": {"pure": 5.1}, "free_path_nm": {"pure": 700}}, "mean_scattering_rates_of_phonons_at_300_K_per_ns": {"2 THz": {"by_the_defects": 0.2, "by_their_bonds_alone": 0.19, "in_the_pure_crystal": 1.9}, "3 THz": {"by_the_defects": 2.3, "by_their_bonds_alone": 1.8, "in_the_pure_crystal": 6.6}, "4 THz": {"by_the_defects": 140, "by_their_bonds_alone": 97, "in_the_pure_crystal": 6.6}, "6 THz": {"by_the_defects": 48, "by_their_bonds_alone": 120, "in_the_pure_crystal": 22}, "8 THz": {"by_the_defects": 26, "by_their_bonds_alone": 38, "in_the_pure_crystal": 30}, "12 THz": {"by_the_defects": 58, "by_their_bonds_alone": 55, "in_the_pure_crystal": 100}}}, "lowest_resonance": {"frequency_THz": 4.1}, "the_guest's_neighbours": [{"to": "1 C", "distance_Å": 1.12, "stretching_constant_eV_per_Å2": 24.1}, {"to": "1 Si", "distance_Å": 1.73, "stretching_constant_eV_per_Å2": 5.9}, {"to": "1 C", "distance_Å": 2.04, "stretching_constant_eV_per_Å2": 0.4}, {"to": "2 Si", "distance_Å": 2.11, "stretching_constant_eV_per_Å2": 2.7}, {"to": "2 C", "distance_Å": 2.42, "stretching_constant_eV_per_Å2": -0.1}], "principal_stiffnesses_against_moving_that_atom_alone_eV_per_Å2": {"H": [0.9, 4.9, 25.1]}}, "HSE06": {"mean_conductivity_at_300_K_without_free_carriers_W_per_m_K": {"pure": 454, "1e17 per cm³": 451, "1e18 per cm³": 434, "1e19 per cm³": 365, "1e20 per cm³": 227, "1e21 per cm³": 87.3}, "defects_per_cm3_that_lower_it_by": {"a tenth": 3.2e+18, "half": 1e+20}, "with_1e20_defects_per_cm3": {"fall_at_300_K_percent": 50, "added_thermal_resistivity_at_300_K_m_K_per_kW": 2.2, "conductivity_at_300_K_with_part_of_the_scattering_W_per_m_K": {"the change of the bonds alone, as if the guest had no mass": 225}, "other_conductivities_W_per_m_K": {"across c, at 300 K": {"pure": 482, "with_defects": 239}, "along c, at 300 K": {"pure": 396, "with_defects": 203}, "at 200 K": {"pure": 973, "with_defects": 367}, "at 400 K": {"pure": 287, "with_defects": 167}, "at 600 K": {"pure": 165, "with_defects": 111}, "with boundaries that limit free paths to 20 nm, at 300 K": {"pure": 33.0, "with_defects": 28.7}, "with boundaries that limit free paths to 100 nm, at 300 K": {"pure": 98.2, "with_defects": 70.2}, "with boundaries that limit free paths to 1000 nm, at 300 K": {"pure": 251, "with_defects": 129}}, "below_which_half_of_the_heat_is_carried_by_relaxation_times_at_300_K": {"frequency_THz": {"pure": 5.1}, "free_path_nm": {"pure": 820}}, "mean_scattering_rates_of_phonons_at_300_K_per_ns": {"2 THz": {"by_the_defects": 0.42, "by_their_bonds_alone": 0.34, "in_the_pure_crystal": 1.8}, "3 THz": {"by_the_defects": 6.7, "by_their_bonds_alone": 3.2, "in_the_pure_crystal": 6.0}, "4 THz": {"by_the_defects": 230, "by_their_bonds_alone": 38, "in_the_pure_crystal": 5.9}, "6 THz": {"by_the_defects": 38, "by_their_bonds_alone": 94, "in_the_pure_crystal": 20}, "8 THz": {"by_the_defects": 25, "by_their_bonds_alone": 34, "in_the_pure_crystal": 30}, "12 THz": {"by_the_defects": 61, "by_their_bonds_alone": 60, "in_the_pure_crystal": 91}}}, "lowest_resonance": {"frequency_THz": 4.0}, "the_guest's_neighbours": [{"to": "1 C", "distance_Å": 1.12, "stretching_constant_eV_per_Å2": 24.7}, {"to": "1 Si", "distance_Å": 1.77, "stretching_constant_eV_per_Å2": 5.5}, {"to": "1 C", "distance_Å": 2.05, "stretching_constant_eV_per_Å2": 0.2}, {"to": "2 Si", "distance_Å": 2.07, "stretching_constant_eV_per_Å2": 3.0}, {"to": "2 C", "distance_Å": 2.36, "stretching_constant_eV_per_Å2": -0.1}], "principal_stiffnesses_against_moving_that_atom_alone_eV_per_Å2": {"H": [0.9, 4.1, 25.6]}}, "PBEsol": {"no_result": "Relaxed in PBEsol with one k-point, it left r²SCAN's structure, so it was relaxed again with 3 symmetric ones. Its force constants, which have one k-point, then leave a distortion unstable, along which it gains under 1 meV with the symmetric ones. So that is probably the single k-point's doing, and no harmonic scattering rates can be given."}}, "agreement": "At 300 K, 1e20 of these defects per cm³ lower the mean conductivity by 45% in r²SCAN and 50% in HSE06. So the methods agree closely on the added resistivity, whose largest value is 1.09 times the smallest. The lowest resonance is at 4.1 THz in r²SCAN and 4.0 THz in HSE06.", "structure": {"host": {"cell_in_Å": {"r²SCAN": {"a": 3.076, "c": 10.071}, "HSE06": {"a": 3.069, "c": 10.048}, "PBEsol": {"a": 3.079, "c": 10.08}}, "sites_in_r²SCAN": [["Si", "2a", 0.0, 0.0, 0.0], ["Si", "2b", 0.3333, 0.6667, 0.25], ["C", "2a", 0.0, 0.0, 0.1874], ["C", "2b", 0.3333, 0.6667, 0.4381]], "starting_structure": "a calculated one from the Alexandria database"}, "the_guest's_place_in_r²SCAN_as_fractions_of_the_cell": [0.829, 0.658, 0.121], "nearby_atoms_in_r²SCAN_in_Å_from_the_guest_with_x_along_a_and_y_in_the_plane_of_a_and_b": [["H", 0.0, 0.0, 0.0], ["C", 0.0, 0.85, 0.72], ["Si", 0.0, 0.97, -1.43], ["C", 0.0, -0.85, -1.86], ["Si", -1.61, 0.0, 1.36], ["Si", 1.61, 0.0, 1.36], ["C", -1.54, -1.75, 0.67], ["C", 1.54, -1.75, 0.67], ["Si", -1.55, -1.75, -1.23], ["Si", 1.55, -1.75, -1.23], ["Si", 0.0, -2.64, 1.31], ["Si", 0.0, 2.71, 1.28], ["C", -1.56, 1.82, -1.86], ["C", 1.56, 1.82, -1.86], ["C", -3.08, 0.91, 0.67], ["C", 3.08, 0.91, 0.67]]}, "notes": {"on all the methods": ["These values are for this defect alone, spread at random, with no clusters or precipitates. The higher concentrations may be far more than the crystal can dissolve.", "A charged defect comes with free carriers or with other defects that balance its charge, and their own scattering is left out, as is any heat that carriers conduct. For a shallow dopant, the free carriers can scatter more than the dopant does.", "The charge's pull on the ions is included only within the supercell. In 16 tests in r²SCAN, carrying it on to 11 Å by Coulomb's law typically raised the added resistivity by about 10% (from −4 to +21%), so it's probably a little low here, unless other charges screen that pull. The rates at the lowest frequencies typically rose by half, and at most nearly threefold, while some others fell. In 56 more tests it moved the lowest resonance by over 10% in about a tenth, and at most by a factor of two.", "Spin–orbit coupling is left out.", "In r²SCAN, the added resistivity at 1e20 per cm³ changes by 2.4% without the finest mesh of wavevectors, by relaxation times, and by 2% if the second neighbours' own force constants come from the strain alone.", "The pure crystal's own force constants and scattering rates were calculated once beforehand, in 392 core-hours, which the runs below leave out.", "VASP prints its BRMIX warning once in a charged cell's first, rough run, since that starts from neutral atoms' density. That one is harmless."], "on r²SCAN": ["The guest is held so loosely that it would move by 0.30 Å (root mean square) along its softest direction at 300 K, against 0.04 Å in the pure crystal. Harmonic force constants describe that poorly, so these values are rough.", "Left free, it lost some of the symmetry of r²SCAN's structure in the small supercell, but gained under 1 meV by that. The single k-point lacks that symmetry too and is the likely cause, so it was relaxed again with the symmetry held, and that is the structure used."], "on HSE06": ["The guest is held so loosely that it would move by 0.38 Å (root mean square) along its softest direction at 300 K, against 0.04 Å in the pure crystal. Harmonic force constants describe that poorly, so these values are rough.", "Left free, it lost some of the symmetry of r²SCAN's structure in the small supercell, but gained only 4 meV by that. The single k-point lacks that symmetry too and is the likely cause, so it was relaxed again with the symmetry held, and that is the structure used."]}, "run_times": ["r²SCAN relaxation in VASP, 4 runs (73 to 257 atoms): 155 to 1,213 s each on 32 vCPUs (AMD EPYC, Intel Xeon).", "r²SCAN relaxation in VASP (73 atoms): 64 s on 16 vCPUs (AMD EPYC).", "r²SCAN force constants in VASP (73 atoms): 1,800 s on 16 vCPUs (AMD EPYC).", "the change in the force constants, and the supercell's stability, 8 runs: 2 to 3 s each on 4 vCPUs (AMD EPYC).", "r²SCAN force constants in VASP, 6 runs (257 atoms): 1,249 to 3,023 s each on 32 vCPUs (AMD EPYC, Intel Xeon).", "the change in the force constants, matched between the supercells, 2 runs: 2 s each on 4 vCPUs (AMD EPYC).", "the T-matrix, and the Boltzmann equation in phono3py, 2 runs: 223 to 283 s each on 16 vCPUs (AMD EPYC, Intel Xeon).", "the scattering's phase shifts, for any resonances, 2 runs: 77 to 90 s each on 16 vCPUs (AMD EPYC).", "HSE06 relaxation in VASP, 2 runs (73 atoms): 384 to 1,180 s each on 16 vCPUs (AMD EPYC).", "HSE06 force constants in VASP, 2 runs (73 atoms): 436 to 2,456 s each on 16 vCPUs (AMD EPYC).", "PBEsol relaxation in VASP, 5 runs (73 atoms): 37 to 276 s each on 16 vCPUs (AMD EPYC, Intel Xeon).", "PBEsol force constants in VASP, 5 runs (73 atoms): 170 to 1,317 s each on 16 vCPUs (AMD EPYC).", "PBEsol relaxation in VASP, 3 runs (73 atoms): 217 to 912 s each on 32 vCPUs (AMD EPYC)."]}